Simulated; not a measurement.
{"film": "amorphous Ga–Zn oxide (Ga:Zn = 1:2)", "defect": "one added O", "series": "Added O atoms in amorphous Ga–Zn oxide (Ga:Zn = 1:2), from site to site", "method": "Plane-wave PAW DFT in our DFT code, at the one k-point (¼, ¼, ¼) and at the film's own fixed lattice. r²SCAN found the structures, with the middle of a smooth cutoff at 330 eV in the searches and then at 540 eV. HSE06, DD-PBE0 and HISS are single points at those structures, at 510 eV. DD-PBE0 has 1/ε∞ = 0.302 of exact exchange, by the film's calculated ε∞, and HISS is a double range-separated hybrid. An even number of electrons was relaxed without spin, and then tested for a lower magnetic state in r²SCAN, but in the hybrids only at a peroxide's saddles with a narrow gap. \"HSE06, relaxed\" is no single point, but has each structure converged again in HSE06. At each charge DFT relaxed starting structures about the site. Where a first round of those gave a form of the wanted sort, with an even number of electrons, a learned potential proposed more. The lowest form of that sort was taken, which needn't be the lowest in the cell. Where hops were searched, it then settled, step by step, into any lower minimum that it reaches with its charge kept, either over less than 0.2 eV or, if that minimum is no hop away, by a way no higher than its lowest hop. The film wasn't annealed about it. At −2 the added O is an oxide ion like the rest, and is taken to be the one that is left over when all O are matched to the perfect film's sites by the least movement. At 0 two O are bonded, as a peroxide. The first starts lay within about 3.5 Å of the chosen O, and were followed wherever they relaxed to. The charge −1, which has one hole within 4.2 Å of the added O, was searched from their forms. A single hole counts as trapped if two atoms have at least 0.45 of its spin in r²SCAN, by Hirshfeld's moments. r²SCAN tends to spread a hole, and to distort the film too little about it. It may find none where a hybrid would, and the hybrids' single points may bind one too weakly. That, or a missed form, would make the correlation energy U too low. So a hole was also relaxed in HSE06 directly, with the metals pushed back from one O near the defect, and the spin set there. It began from r²SCAN's lowest minimum, or from the form with no hole, and r²SCAN's starts may include its result. In \"HSE06, relaxed\", levels and comparisons between sites take the lower of the two forms, unless that hole went over 4.2 Å away. Where it's over 0.1 eV the lower, those comparisons leave out the other methods' values that involve this charge, as a film's means always do. They leave out those values in every method where HSE06's hole didn't stay at the defect, and r²SCAN's lies over 0.2 eV above one that spread or went elsewhere. A formation energy has the Fermi level at the same method's conduction edge, counts O from ½O₂ at rest, and has Kumagai and Oba's correction for a charge's images. A level (q/q′) is the Fermi level at which those charges' lowest forms tie. Unless they say otherwise, levels are counted from the same method's conduction edge in the perfect cell, with its atoms at rest, so a positive one is in the band. The valence edge is that cell's highest filled level, and a level under it means that the holes would rather be in the band. Two charges' forms may lie at different places, and what is calculated from both then includes the energy of that move. The edges are from a 2×2×2 mesh through Γ. Electrons that spread over more than a quarter of the atoms are the band's, and give no value. Atoms' charges and spins, lengths and harmonic wavenumbers are r²SCAN's, the last with all but the defect's own atoms held. A free energy adds the ideal gases, those atoms' modes and an O₂'s spin states, less the chosen O's three modes for each O of the film that those atoms include or replace, and no other change in the film's vibrations or edges. To see whether the glass itself had relaxed, each of r²SCAN's forms was undone and relaxed, which can miss a gain. A form one hop away wasn't, and may include one. It's the end of a hop that was recorded, and others may end lower. In, Ga and Zn count as bonded to O, F or N within 2.65, 2.35 and 2.5 Å, and to Cl within 0.35 more. Two anions are bonded within 2.1 Å, or 2.3 with Cl. A metal's count of O leaves out an added O₂. Its bond to O is broken or made if it passes that length by 0.15 Å on both sides. Coordinates are in Å from the middle of the defect's anions, or from the O that has most of a lone hole, as are a form's distances to the chosen site and to other forms. The film's change leaves out any atom that is added or taken out, with its bonds.", "film's_making": "The film is modelled by 7 cubic, periodic and stoichiometric cells of 156 atoms, with no surface and no hydrogen of their own. A learned potential cooled each from a melt, at 30 K/ps from 1,900 to 700 K, at no pressure. Most compositions were cooled more slowly, but those like this one then tend to crystallise. 1 more of this film's cells was dropped for beginning to crystallise. r²SCAN relaxed the cells to zero pressure, though a cube keeps a shear stress of about 1 GPa, and aged them: it put a vacancy (neutral, and +2) or a proton at each O, or a hydride beside each metal atom, relaxed, undid that and relaxed again, and kept any form that was over 0.04 eV lower with no O–O or metal–metal bond. A wider search can still find lower ones. A sputtered or ALD film isn't made so, and its structure may differ.", "known_errors": "At 30 sites of ten such defects in three compositions, r²SCAN's search was repeated with up to twice the starts and other random shakes. Of their 55 forms, 51 kept their energy within 0.05 eV. The other four differed by 0.3 to 0.5 eV (20 to 35% of r²SCAN's mean gap), two each way, so a search can miss a lower form. In cells four times as large, relaxed again in r²SCAN at the lower cutoff and with no new search, 55 formation energies moved by 0.13 eV, and 39 levels by 0.12 (root mean squares; both about 9% of that gap). Those of charged added O, of two holes and of two trapped electrons moved by up to 0.5. At the same structures, 16 r²SCAN levels differed in VASP by 0.04 eV, and 47 formation energies by 0.08 (root mean squares; 3 and 6% of that gap). From each method's conduction edge, 27 two-electron levels of added O, and of N, F or Cl in an O's place, lay on average 0.60 eV higher in r²SCAN than in the RPA with G₀W₀'s edge, and 0.42 higher in HSE06 (20 and 14% of G₀W₀'s gap). DD-PBE0's and HISS's differed from the RPA's by 2 and 4% of it (root mean squares).", "lab_check": "No energy or level of this defect in an amorphous film was compared with a measurement, so those and their trends with composition are unchecked. We found no sound measured energy of a peroxide of In, Ga or Zn. In crystals, the enthalpies of making Li₂O₂, SrO₂ and BaO₂ from their metals' oxides and O₂ were compared with measured ones, at 298 K and with r²SCAN's harmonic modes. HSE06's were too high by 0.29 eV for each added O (a root mean square; 49% of their size), which misses our bar of 0.2 eV, DD-PBE0's by 49%, HISS's by 41% and r²SCAN's by 27%. HSE06's changes between metals were off by 17% of the measured changes, within our bar of 50%. HSE06's gap of amorphous InGaZnO₄ is 21% under measured ones, and DD-PBE0's and HISS's are 8 to 9% over.", "cell": {"atoms": "Ga24 Zn48 O84", "side_Å": 12.45, "film's_density_g/cm³": 5.14}, "site": "cell 2, site 134, an O that was chosen at random, apart from its cell's others", "cell's_gap_eV": {"r²SCAN": 1.56, "HSE06": 2.76, "DD-PBE0": 3.97, "HISS": 3.69, "HSE06, relaxed": 2.79}, "calculated_static_permittivity_in_the_correction": 10.6, "charges": [{"charge": "0", "starting_structures": "45", "it_is": "a peroxide ion", "bonds": ["O–O at 1.500 Å"], "its_anions": [{"atom": "O", "its_metals_(and_how_many_O_each_has)": "Zn at 1.97 Å (4 O), Ga at 2.21 Å (5 O), Zn at 2.24 Å (5 O)", "Bader_charge_e": -0.71}, {"atom": "O", "its_metals_(and_how_many_O_each_has)": "Zn at 1.93 Å (4 O), Zn at 2.00 Å (4 O)", "Bader_charge_e": -0.72}], "from_the_chosen_site_Å": 3.23, "film's_change": {"furthest_move": "Zn by 1.21 Å", "move_over_0.5_Å": "3 Zn, 1 O and 1 Ga", "bonds_broken": "1 Ga–O and 2 Zn–O", "bonds_made": "1 Ga–O and 2 Zn–O"}, "atoms_within_3.5_Å_xyz": "O -0.53 -0.37 0.38; O 0.53 0.37 -0.38; Zn -0.54 1.62 -1.38; Zn -0.54 -2.04 -0.66; Zn 2.37 -0.27 -0.85; Ga -2.60 0.39 0.56; O 0.65 1.32 2.30; Zn -0.52 -0.70 2.59; O -2.32 0.69 -1.43; Zn 0.99 2.71 1.10; Zn 2.04 -0.03 2.36; O -0.32 3.13 -0.20; O -0.88 -1.70 -2.56; O 1.07 -1.80 2.53; O -2.33 -0.29 2.30; O 3.32 -0.43 0.88", "its_own_atoms'_wavenumbers_cm⁻¹": [815, 540, 423, 353, 270, 192], "formation_energy_eV": {"r²SCAN": 0.78, "HSE06": 1.0, "DD-PBE0": 1.0, "HISS": 1.01, "HSE06, relaxed": 0.98}, "to_add_for_a_free_energy_eV": {"against": "0.2 bar of O₂"}}, {"charge": "−1", "starting_structures": "15, of which 7 spread the hole over many atoms", "its_anions": [{"atom": "O", "its_metals_(and_how_many_O_each_has)": "Zn at 1.88 Å (4 O), Zn at 1.98 Å (5 O), Zn at 2.03 Å (4 O)", "Bader_charge_e": -1.0, "spin": 0.49}], "atoms_with_at_least_0.1_of_the_hole's_spin": [{"atom": "O", "its_metals_(and_how_many_O_each_has)": "Zn at 1.88 Å (4 O), Zn at 1.98 Å (5 O), Zn at 2.03 Å (4 O)", "Bader_charge_e": -1.0, "spin": 0.49, "is_the_defect's_own_atom": true}, {"atom": "O", "its_metals_(and_how_many_O_each_has)": "Ga at 1.80 Å (4 O), Zn at 1.96 Å (5 O), Zn at 2.01 Å (4 O)", "Bader_charge_e": -1.22, "spin": 0.16, "from_the_first_Å": 2.54, "is_the_defect's_own_atom": false}], "from_the_chosen_site_Å": 4.17, "film's_change": {"furthest_move": "O by 1.28 Å", "move_over_0.5_Å": "2 O, 2 Zn and 2 Ga", "bonds_broken": "2 Ga–O and 2 Zn–O", "bonds_made": "3 Ga–O and 2 Zn–O"}, "atoms_within_3.5_Å_xyz": "O 0.00 0.00 0.00; Zn 1.14 -1.43 -0.45; Zn -1.86 0.09 -0.68; Zn -0.43 1.43 1.37; O 1.99 0.00 -1.58; O -1.88 1.91 0.20; O -2.23 -1.33 0.70; Ga 2.13 1.56 -0.67; O -0.81 0.13 2.72; O 2.13 1.51 1.17; O 1.99 -1.65 1.33; O -1.44 0.84 -2.40; Zn 0.61 -1.20 2.69; O 0.83 2.88 -1.01; Ga -0.31 2.24 -2.34", "formation_energy_eV": {"r²SCAN": -0.04, "HSE06": 0.26, "DD-PBE0": -0.26, "HISS": -0.18, "HSE06, relaxed": 0.16}, "of_which_the_images'_correction_in_r²SCAN_eV": 0.14, "the_hole_as_it_relaxed_in_HSE06_directly,_with_that_method's_lengths_and_spins": {"its_anions": [{"atom": "O", "its_metals_(and_how_many_O_each_has)": "Zn at 1.92 Å (4 O), Zn at 2.02 Å (5 O), Zn at 2.11 Å (4 O)", "spin": 0.77}], "atoms_with_at_least_0.1_of_the_hole's_spin": [{"atom": "O", "its_metals_(and_how_many_O_each_has)": "Zn at 1.92 Å (4 O), Zn at 2.02 Å (5 O), Zn at 2.11 Å (4 O)", "spin": 0.77, "is_the_defect's_own_atom": true}, {"atom": "O", "its_metals_(and_how_many_O_each_has)": "Ga at 1.79 Å (4 O), Zn at 1.96 Å (5 O), Zn at 2.00 Å (4 O)", "spin": 0.1, "from_the_first_Å": 2.53, "is_the_defect's_own_atom": false}], "from_the_chosen_site_Å": 4.03, "from_the_other_charges'_forms_Å": {"0": 1.8, "−2": 7.0}, "film's_change": {"furthest_move": "O by 1.30 Å", "move_over_0.5_Å": "1 O, 2 Zn and 2 Ga", "bonds_broken": "2 Ga–O and 2 Zn–O", "bonds_made": "3 Ga–O and 2 Zn–O"}, "formation_energy_eV": {"HSE06, relaxed": 0.16}}}, {"charge": "−2", "starting_structures": "39", "it_is": "an oxide ion", "its_anions": [{"atom": "O", "its_metals_(and_how_many_O_each_has)": "Ga at 1.92 Å (4 O), Ga at 2.02 Å (5 O), Zn at 2.02 Å (4 O), Ga at 2.10 Å (5 O)", "Bader_charge_e": -1.34}], "from_the_chosen_site_Å": 5.0, "film's_change": {"furthest_move": "Zn by 1.41 Å", "move_over_0.5_Å": "6 Zn, 1 Ga and 12 O", "bonds_broken": "2 Ga–O and 6 Zn–O", "bonds_made": "4 Ga–O and 6 Zn–O"}, "atoms_within_3.5_Å_xyz": "O 0.00 0.00 0.00; Ga 0.32 -1.33 1.34; Ga -0.64 1.91 0.03; Zn 1.54 -0.23 -1.29; Ga -1.50 -0.62 -1.32; O -0.12 -0.41 -2.58; O -2.26 1.09 -0.95; O -1.59 1.61 1.65; O -2.25 -1.74 -0.13; O 1.99 -0.92 1.95; O -1.11 -1.10 2.57; O 0.80 2.91 -0.37; O 2.23 -1.99 -0.98; O 0.30 -3.09 0.83; O 3.07 0.96 -1.01; Ga -3.16 1.16 0.72", "its_own_atoms'_wavenumbers_cm⁻¹": [540, 471, 371], "formation_energy_eV": {"r²SCAN": -1.81, "HSE06": -2.08, "DD-PBE0": -3.04, "HISS": -2.78, "HSE06, relaxed": -2.1}, "of_which_the_images'_correction_in_r²SCAN_eV": 0.3, "to_add_for_a_free_energy_eV": {"against": "0.2 bar of O₂"}}], "between_the_charges'_forms_in_r²SCAN_Å": {"0 and −1": 1.9, "0 and −2": 5.4, "−1 and −2": 7.2}, "levels_from_the_conduction_edge_eV": {"(0/−2)": {"r²SCAN": -1.29, "HSE06": -1.54, "DD-PBE0": -2.02, "HISS": -1.89, "HSE06, relaxed": -1.54}, "(0/−1)": {"r²SCAN": -0.82, "HSE06": -0.73, "DD-PBE0": -1.26, "HISS": -1.19, "HSE06, relaxed": -0.82}, "(−1/−2)": {"r²SCAN": -1.77, "HSE06": -2.34, "DD-PBE0": -2.78, "HISS": -2.6, "HSE06, relaxed": -2.26}}, "those_levels_over_the_valence_edge_eV": {"(0/−2)": {"r²SCAN": 0.27, "HSE06": 1.22, "DD-PBE0": 1.95, "HISS": 1.8, "HSE06, relaxed": 1.25}, "(0/−1)": {"r²SCAN": 0.74, "HSE06": 2.03, "DD-PBE0": 2.72, "HISS": 2.5, "HSE06, relaxed": 1.97}, "(−1/−2)": {"r²SCAN": -0.21, "HSE06": 0.42, "DD-PBE0": 1.19, "HISS": 1.09, "HSE06, relaxed": 0.52}}, "correlation_energy_U,_the_second_electron's_level_less_the_first's_eV": {"r²SCAN": -0.96, "HSE06": -1.61, "DD-PBE0": -1.53, "HISS": -1.41, "HSE06, relaxed": -1.44}, "stablest_of_these_charges_at_the_conduction_edge,_before_any_hop": {"r²SCAN": "−2", "HSE06": "−2", "DD-PBE0": "−2", "HISS": "−2", "HSE06, relaxed": "−2"}, "those_methods_agree_on_it": true, "notes": ["At charge −2, this is the form into which it settled while its hops were searched, 0.53 eV under the first search's lowest in r²SCAN.", "At charge −2, the film doesn't go back once the defect is undone, but in r²SCAN stays 0.60 eV over where it began.", "At charge −1, r²SCAN's search also reached a form that is 0.33 eV lower, but isn't counted, as it spreads its hole over many atoms.", "In r²SCAN the level (−1/−2) is under the valence edge, so that charge's holes would rather be in the band."], "note_on_the_runs": "A run of rough relaxations has up to four, with the time of all and the steps of the longest.", "run_times": ["rough r²SCAN relaxations of a search, in our DFT code, 44 runs (156 to 157 atoms): 60 to 1,265 s each on 4 vCPUs (AMD EPYC, AMD EPYC 9755, Intel Xeon).", "relaxations with a learned potential, and not DFT, 2 runs (157 atoms): 5 s each on one shared H100.", "r²SCAN relaxation and single point, in our DFT code, 9 runs (156 to 157 atoms): 144 to 545 s each on 8 vCPUs (AMD EPYC, AMD EPYC 9755, Intel Xeon).", "single points in HSE06, DD-PBE0, HISS, with the search for lower states, in our DFT code, 4 runs (157 atoms): 40 to 100 s each on one H100.", "HSE06 relaxation and single point, in our DFT code, 7 runs (157 atoms): 19 to 87 s each on one H100.", "r²SCAN force constants by finite differences, in our DFT code, 4 runs (156 to 157 atoms): 182 to 388 s each on 8 vCPUs (AMD EPYC, AMD EPYC 9755).", "the molecule O₂ in each method, in our DFT code (2 atoms): 43 s on one H200.", "single points in HSE06, DD-PBE0, HISS, with the search for lower states, in our DFT code (156 atoms): 1,598 s on 16 vCPUs (Intel Xeon).", "HSE06 relaxation and single point, in our DFT code (156 atoms): 1,850 s on 16 vCPUs (Intel Xeon).", "single points in r²SCAN, HSE06, DD-PBE0, HISS, with the search for lower states, in our DFT code (156 atoms): 100 s on one H100.", "single points in HSE06, with the search for lower states, in our DFT code (156 atoms): 37 s on one H100."]}